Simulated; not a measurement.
{"formula": "MnNi2Zn2", "space_group": "C2/m", "property": "relaxed structure and formation energy", "method": {"name": "r²SCAN", "program": "dft", "known_error": "On magnetic metals in our tests, it missed measured formation enthalpies by 0.08 eV per atom and volumes by 2% on average. Its competing phases and elements may have used any of our builds. Put on one zero, their energies agreed within 0.13 meV per atom in nine of ten, but about one magnetic run in fifty ended in another state."}, "notes": ["A learned potential took the relaxation's first steps, and DFT finished it. No distortion of lower symmetry was looked for, except any that an order of spins or orbitals brings, so the crystal may be unstable against one.", "The hull is built from a list of measured and predicted phases of these elements, in the same method. Most of those were relaxed by a learned potential and then loosely by DFT, which in a few left the potential's cell as it was.", "In our tests the cohesive energies of 22 transition metals missed by 0.4 eV per atom on average, and a compound carries its elements' errors in proportion.", "The states at the Fermi level are averaged over about 0.1 eV.", "The formation energy is relative to antiferromagnetic δ-Mn (lower in r²SCAN than its usual form), ferromagnetic fcc Ni and hcp Zn.", "Our list of phases has no other structure of this formula, so none was compared.", "r²SCAN can give a metal moments that are too large, or that the real one lacks, and can choose the wrong order."], "values": {"formation_energy_eV_per_atom": -0.204, "energy_above_hull_meV_per_atom": 48, "cohesive_energy_eV_per_atom": 3.3, "band_gap_eV": 0.0, "states_at_fermi_level_per_eV_per_atom": 0.4, "unenhanced_sommerfeld_coefficient_mJ_per_K2_per_mol_of_atoms": 0.95, "density_g_per_cm3": 8.29, "volume_Å3_per_atom": 12.14, "magnetic_order": "ferromagnetic", "kind_of_order_is_decided_in_this_method": true, "net_moment_μB_per_formula_unit": 4.22, "dimensions_of_bonding": 3, "is_polar": false, "nearest_neighbours_Å": {"Ni–Zn": 2.5, "Zn–Zn": 2.5, "Mn–Ni": 2.52}, "neighbours": {"Mn": "6 Ni (4 at 2.52 and 2 at 2.58 Å) and 6 Zn at 2.64 Å [cuboctahedron]", "Ni": "6 Zn at 2.50 to 2.66 Å, 3 Mn (2 at 2.52 and 1 at 2.58 Å) and 3 Ni (1 at 2.56 and 2 at 2.69 Å) [cuboctahedron]", "Zn": "3 Zn (1 at 2.50 and 2 at 2.63 Å), 6 Ni at 2.50 to 2.66 Å and 3 Mn at 2.64 Å [cuboctahedron]"}, "shortest_distances_of_other_pairs_Å": {"Mn–Mn": 3.72}, "lowest_mixture_of_other_formulas": [{"formula": "MnNi2Zn", "space_group": "Fm-3m", "share_of_atoms": 0.454, "formation_energy_eV_per_atom": -0.28, "structure_is_from": "the Materials Project"}, {"formula": "Ni16Zn53", "space_group": "Cmce", "share_of_atoms": 0.373, "formation_energy_eV_per_atom": -0.201, "structure_is_from": "the Materials Project"}, {"formula": "MnNi", "space_group": "Pm-3m", "share_of_atoms": 0.173, "formation_energy_eV_per_atom": -0.292, "structure_is_from": "the Materials Project"}], "energy_above_that_mixture_meV_per_atom": 48}, "structure": {"cell": {"a": 7.833, "b": 3.718, "c": 5.516, "beta": 130.89}, "sites": [["Mn", "2a", 0, 0, 0], ["Ni", "4i", 0.4054, 0, 0.203], ["Zn", "4i", 0.1996, 0, 0.6131]], "relaxed_in": "r²SCAN", "before_relaxation": {"source": "a calculated one from the Alexandria database", "space_group": "C2/m", "cell": {"a": 7.998, "b": 3.726, "c": 5.659, "beta": 132.35}, "sites": [["Mn", "2a", 0, 0, 0], ["Ni", "4i", 0.4032, 0, 0.1993], ["Zn", "4i", 0.1997, 0, 0.6108]]}}, "run_times": {"relaxation_and_ground_state": ["The learned potential PET-OMat, first guess at the structure, which DFT may not use (5 atoms): 8 s on 4 vCPUs (AMD EPYC).", "r²SCAN single point, 4 runs (5 atoms, spin-polarised): from 11 s (144 k-points) to 23 s (1,008 k-points, light settings) on 4 vCPUs (AMD EPYC), summing to 78 s.", "r²SCAN single point, 9 runs (spin-polarised): from 9 s (10 atoms, 384 k-points, light settings) to 32 s (20 atoms, 252 k-points, light settings) on 16 vCPUs (AMD EPYC), summing to 2.2 min.", "r²SCAN relaxation, 5 runs (spin-polarised): from 13 s (5 atoms, 640 k-points, 5 steps) to 22 s (10 atoms, 800 k-points, 4 steps) on 16 vCPUs (AMD EPYC), summing to 93 s.", "r²SCAN single point with band energies (5 atoms, 1,440 k-points, bands at 933 k-points, spin-polarised): 21 s on 16 vCPUs (AMD EPYC).", "Together these used 71 vCPU-minutes."]}}